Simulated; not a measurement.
{"formula": "Zr3TaNi2", "space_group": "Fmm2", "property": "relaxed structure and formation energy", "method": {"name": "r²SCAN", "program": "dft", "known_error": "On alloys and other crystals with few anions or none in our tests, it missed measured formation enthalpies by 0.05 eV per atom and volumes by 1.5% on average. Its competing phases and elements may have used any of our builds. Put on one zero, their energies agreed within 0.13 meV per atom in nine of ten, but about one magnetic run in fifty ended in another state."}, "notes": ["A learned potential took the relaxation's first steps, and DFT finished it. No distortion of lower symmetry was looked for, except any that an order of spins or orbitals brings, so the crystal may be unstable against one.", "The values with spin–orbit coupling rest on a further run, with no atom moved. All the others leave it out.", "The hull is built from a list of measured and predicted phases of these elements, in the same method. Most of those were relaxed by a learned potential and then loosely by DFT, which in a few left the potential's cell as it was.", "In our tests the cohesive energies of 22 transition metals missed by 0.4 eV per atom on average, and a compound carries its elements' errors in proportion.", "The states at the Fermi level are averaged over about 0.1 eV.", "A label such as Zr1 counts that element's sites, in the structure's order.", "The formation energy is relative to ω-Zr (lower in r²SCAN than its usual form), bcc Ta and ferromagnetic fcc Ni.", "Our list of phases has no other structure of this formula, so none was compared."], "values": {"formation_energy_eV_per_atom": -0.256, "energy_above_hull_meV_per_atom": 50, "cohesive_energy_eV_per_atom": 5.98, "band_gap_eV": 0.0, "states_at_fermi_level_per_eV_per_atom": 0.81, "unenhanced_sommerfeld_coefficient_mJ_per_K2_per_mol_of_atoms": 1.9, "density_g_per_cm3": 9.08, "volume_Å3_per_atom": 17.43, "magnetic_order": "none", "formation_energy_with_spin_orbit_eV_per_atom": -0.258, "band_gap_with_spin_orbit_eV": 0.0, "states_at_fermi_level_with_spin_orbit_per_eV_per_atom": 0.82, "dimensions_of_bonding": 3, "is_polar": true, "nearest_neighbours_Å": {"Ni–Ni": 2.56, "Ta–Ni": 2.69, "Zr–Ni": 2.71}, "neighbours": {"Zr1": "4 Ni at 2.71 Å, 3 Ta (1 at 2.95 and 2 at 3.02 Å) and 8 Zr (4 at 3.29, 2 at 3.37 and 2 at 3.40 Å)", "Zr2": "4 Ni (2 at 2.71 and 2 at 2.75 Å), 7 Zr at 2.89 to 3.40 Å and 4 Ta (2 at 3.29, 1 at 3.37 and 1 at 3.41 Å)", "Ta": "4 Ni at 2.69 Å and 11 Zr at 2.95 to 3.41 Å", "Ni": "2 Ni at 2.56 Å, 2 Ta at 2.69 Å and 6 Zr (4 at 2.71 and 2 at 2.75 Å)"}, "lowest_mixture_of_other_formulas": [{"formula": "Zr2Ni", "space_group": "I4/mcm", "share_of_atoms": 0.5, "formation_energy_eV_per_atom": -0.305, "structure_is_from": "the Materials Project"}, {"formula": "ZrNi", "space_group": "Cmcm", "share_of_atoms": 0.333, "formation_energy_eV_per_atom": -0.456, "structure_is_from": "the Materials Project"}, {"formula": "Ta", "space_group": "P-42_1m", "share_of_atoms": 0.167, "formation_energy_eV_per_atom": -0.01, "lies_below_the_elements_reference": true, "structure_is_from": "the Materials Project"}], "energy_above_that_mixture_meV_per_atom": 50}, "structure": {"cell": {"a": 5.124, "b": 8.957, "c": 9.116}, "sites": [["Zr", "4a", 0, 0, 0], ["Zr", "8c", 0, 0.1614, 0.3381], ["Ta", "4a", 0, 0, 0.6764], ["Ni", "8b", 0.25, 0.25, 0.091]], "relaxed_in": "r²SCAN", "before_relaxation": {"source": "a calculated one from the Open Quantum Materials Database", "space_group": "Fmm2", "cell": {"a": 5.125, "b": 9.055, "c": 9.104}, "sites": [["Zr", "4a", 0, 0, 0], ["Zr", "8c", 0, 0.1607, 0.3385], ["Ta", "4a", 0, 0, 0.6769], ["Ni", "8b", 0.25, 0.25, 0.0909]]}}, "notes_on_the_results": {"notes": ["No lower state came from starting with parallel or opposed spins."]}, "run_times": {"relaxation_and_ground_state": ["The learned potential PET-OMat, first guess at the structure, which DFT may not use (6 atoms): 8 s on 4 vCPUs (Intel Xeon).", "r²SCAN single point, 18 runs: from 12 s (6 atoms, 7×7×7 k-mesh, light settings) to 1.7 min (12 atoms, 160 k-points, spin-polarised, light settings) on 4 vCPUs (Intel Xeon), summing to 13 min.", "r²SCAN single point, 2 runs (spin-polarised, light settings): 21 s (6 atoms, 7×7×7 k-mesh) and 40 s (12 atoms, 180 k-points) on 16 vCPUs (Intel Xeon).", "r²SCAN relaxation (6 atoms, 320 k-points, 7 steps): 61 s on 4 vCPUs (Intel Xeon).", "r²SCAN single point with band energies (6 atoms, 8×8×8 k-mesh, bands at 367 k-points): 18 s on 16 vCPUs (Intel Xeon).", "r²SCAN single point with density of states (6 atoms, 6×6×6 k-mesh, 12×12×12 k-mesh for the density of states): 41 s on 4 vCPUs (Intel Xeon).", "r²SCAN+SOC single point with density of states (6 atoms, 6×6×6 k-mesh, 12×12×12 k-mesh for the density of states): 73 s on 16 vCPUs (Intel Xeon).", "Together these used 98 vCPU-minutes."]}}